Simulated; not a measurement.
{"formula": "GeOSe", "space_group": "P2_1/c", "property": "one free layer's structure and bands, and the energy to peel it off the crystal", "method": {"name": "r²SCAN+rVV10, with HSE06 for the gap that is marked so", "program": "dft", "known_error": "In our tests its exfoliation energies lay within the wide scatter of measurements for three crystals and 35% under the one measurement for a fourth, the gaps of 11 monolayers were on average a fifth narrower than tunnelling spectra give on a substrate (which itself narrows them), and the ionisation energies of three dichalcogenides were within 0.15 eV of the usual values on a substrate, so that with the narrow gaps their affinities came out 0.4 to 0.6 eV too large, while wide-gap BN's ionisation energy was 1.5 eV too small. Those tests were all without HSE06."}, "notes": ["X lies along the layer's a, and Y along its b.", "The layer's values leave out spin–orbit coupling.", "The shortest contact between the crystal's layers is Se–Se.", "The layer was relaxed with about 14 Å of vacuum between its images, keeping its symmetry, and wasn't tested for distortions or unstable vibrations. Its cell is converged to about 0.3% by its stress, with any steps made between relaxations in fixed cells.", "The space group and the ground state are the bulk crystal's, as are the sizes of the errors in the later notes, though their warnings about the method hold for the layer too.", "The remaining notes are on the crystal's structure and ground state.", "The gap in r²SCAN+rVV10 is typically 20 to 30% too narrow, by our tests."], "caution": "Some of these results are doubtful; see the notes after them.", "structure": {"free_layer": {"layer_group_in_its_standard_setting": "p2_1/b11", "cell": {"a": 4.983, "b": 7.055, "gamma": 90.0}, "columns": ["element", "x", "y", "height_Å"], "atoms": [["Ge", 0.1871, 0.7487, -1.022], ["Ge", 0.3129, 0.2487, -1.022], ["Ge", 0.6871, 0.7513, 1.022], ["Ge", 0.8129, 0.2513, 1.022], ["O", 0.6372, 0.3081, -0.448], ["O", 0.8628, 0.8081, -0.448], ["O", 0.1372, 0.1919, 0.448], ["O", 0.3628, 0.6919, 0.448], ["Se", 0.1559, 0.4853, -2.45], ["Se", 0.3441, 0.9853, -2.45], ["Se", 0.6559, 0.0147, 2.45], ["Se", 0.8441, 0.5147, 2.45]], "relaxed_in": "r²SCAN+rVV10"}, "bulk_crystal": {"cell": {"a": 7.52, "b": 4.986, "c": 7.128, "beta": 102.85}, "sites": [["Ge", "4e", 0.139, 0.1841, 0.2831], ["O", "4e", 0.0664, 0.6471, 0.7185], ["Se", "4e", 0.3357, 0.1806, 0.5893]], "relaxed_in": "r²SCAN+rVV10", "starting_structure": "a calculated one from the Alexandria database"}}, "values": {"exfoliation_energy_meV_per_Å2": 13.0, "exfoliation_energy_meV_per_atom": 38, "exfoliation_energy_from_a_better_stacking_meV_per_Å2": 13.5, "layer_band_gap_eV": 3.1, "layer_gap_is_direct": null, "layer_least_direct_gap_eV": 3.16, "layer_least_direct_gap_at": "Γ", "layer_band_gap_hse06_eV": 3.78, "layer_ionisation_energy_eV": 6.56, "layer_electron_affinity_eV": 3.46, "layer_magnetic_order": "none", "layer_thickness_between_outermost_nuclei_Å": 4.9, "layer_strain_when_freed_percent": {"least": -1.0, "greatest": -0.1}, "layer_spacing_in_the_crystal_Å": 7.33, "shortest_contact_between_layers_Å": 3.52}, "ground_state": {"method": "r²SCAN+rVV10", "program": "dft", "energy_above_hull_meV_per_atom": 104, "magnetic_order": "none"}, "notes_on_the_results": {"notes": ["By an estimate from runs of rigid layers, the crystal would gain 0.5 meV/Å² by sliding its layers to another stacking.", "The layer's gap comes out indirect, with its valence top at a point 0.4 of the way from Γ to Y and its conduction bottom at Γ, but by under 0.1 eV, too little for the method to settle.", "In HSE06, by the DFT code, at the same positions and without spin–orbit coupling, the layer's gap is 3.78 eV, direct or nearly so. The crystal's gap in HSE06 is 2.98 eV.", "The remaining notes are on the crystal's structure and ground state.", "The crystal's relaxation moved far from the starting structure."]}, "run_times": {"this_property": ["r²SCAN+rVV10 single point, 6 runs (12 atoms): from 14 s (80 k-points) to 19 s (20 k-points, cell with vacuum) on 4 vCPUs (AMD EPYC), summing to 1.8 min.", "r²SCAN+rVV10 single point (12 atoms, 80 k-points): 8 s on 16 vCPUs (AMD EPYC).", "r²SCAN+rVV10 relaxation in a fixed cell, 4 runs (12 atoms, 20 k-points, cell with vacuum, 6 steps): 12 to 15 s each on 16 vCPUs (AMD EPYC), summing to 55 s.", "r²SCAN+rVV10 single point with band energies, 3 runs (12 atoms, 20 k-points, cell with vacuum): from 12 s (bands at 40 k-points) to 18 s (bands at 47 k-points) on 16 vCPUs (AMD EPYC), summing to 42 s.", "HSE06 single point with band energies (12 atoms, 12 k-points, bands at 2 k-points, cell with vacuum): 22 s on 32 vCPUs (AMD EPYC).", "HSE06 single point with band energies (12 atoms, 50 k-points, bands at 2 k-points): 31 s on 16 vCPUs (AMD EPYC).", "Together these used 55 vCPU-minutes."]}}